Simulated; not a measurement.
{"formula": "AmOS", "space_group": "Cmce", "property": "effective masses", "method": {"name": "r²SCAN without spin–orbit coupling or phonons, as the bare bands' conductivity masses, averaged over each edge's carriers at 300 K", "program": "The DFT code and BoltzTraP2 26.3.1"}, "notes": ["A carrier's mass is the harmonic mean over directions.", "The distance to the next band is the least at one k-point, among the states within 0.1 eV of the edge.", "The moments are held in their order, which a real crystal may have lost at 300 K. Another order, even of nearly the same energy, can halve or double a heavy mass.", "Values are capped at 50 mₑ. A heavier mass is only rough, and the interpolation's noise can make it far too light.", "In reality an actinide's 5f bands are much changed by spin–orbit coupling and by correlation, which are left out, so the figures for any edge that is made of them are only a rough guide.", "Coordinates of k are in the reciprocal axes of the conventional cell.", "The remaining notes are on the crystal's structure and ground state.", "Nearly all the compounds of Am from which the hull is built are copies of like elements' compounds, so a missing competing phase is likelier than usual.", "A partly filled 5f shell has several states in r²SCAN, and a calculation can end in one that is up to 0.1 eV per atom above the lowest, with another gap and another ranking of the magnetic orders. In our tests against measurement, r²SCAN bound trivalent americium too weakly, by about 0.8 eV for each Am atom, and tetravalent by 0.4. So it can make americium divalent where it really isn't.", "The ground state's moments on americium are the spins alone, without the orbital moments that spin–orbit coupling brings. In trivalent americium, the usual kind, the orbital moment cancels the spin, so americium may really have no moment.", "r²SCAN puts the filled 5f levels of americium too high and the empty ones too low, so the real gap may be much wider than r²SCAN's.", "The ground state's two gaps alone don't show whether spin–orbit coupling has inverted the bands.", "With spin–orbit coupling a gap in r²SCAN is usually too narrow, unless the bands are inverted, so it needn't be nearer the real one than the gap without.", "r²SCAN can choose the wrong magnetic order, or give one to a crystal that really has none."], "caution": "Some of these results are doubtful; see the notes after them.", "structure": {"cell": {"a": 12.866, "b": 5.753, "c": 5.754}, "sites": [["Am", "8d", 0.159, 0, 0], ["O", "8e", 0.25, 0.2491, 0.25], ["S", "8f", 0, 0.1287, 0.6288]], "relaxed_in": "r²SCAN", "starting_structure": "a guess, made by putting other elements into another crystal's structure, with its cell estimated from like compounds, by learned potentials and a fit to DFT's volumes"}, "values": {"electron_mass_mₑ": 19, "electron_masses_by_direction_mₑ": {"along b": 11, "along c": 18, "along a": "over 50"}, "electron_density_of_states_mass_mₑ": 28, "effective_density_of_conduction_states_at_300_K_per_cm3": 3.6e+21, "conduction_bottom_at": "near k = (0.04, 0.51, 0.42)", "distance_to_the_next_conduction_band_of_its_spin_eV": 0.0, "hole_mass_mₑ": 8.2, "hole_masses_by_direction_mₑ": {"along c": 5.1, "along b": 8.8, "along a": 17}, "hole_density_of_states_mass_mₑ": 11, "effective_density_of_valence_states_at_300_K_per_cm3": 9.1e+20, "valence_top_at": "near k = (1, 0.26, 0)", "distance_to_the_next_valence_band_of_its_spin_eV": 0.03}, "ground_state": {"method": "r²SCAN", "program": "dft", "energy_above_hull_meV_per_atom": 6, "magnetic_order": "antiferromagnetic"}, "notes_on_the_results": {"notes": ["Spin–orbit coupling, which is left out, takes much of r²SCAN's gap, so the real masses may be far from these, and even several times lighter.", "Electrons, whose edge lies at a point near k = (0.04, 0.51, 0.42): 10.8 mₑ along b, 17.5 along c and 130 along a, with a harmonic mean of 19.1. Their density-of-states mass, with all bands and valleys, is 27.5 mₑ. At the edge's own wavevector, the next band of its spin lies 0.02 eV higher. Among the states within 0.1 eV of the edge, that vertical distance falls to zero.", "HSE06 puts the conduction bottom at zone-boundary point k = (0.5, 0.5, 0.5), so the electrons' masses may differ from these.", "HSE06 puts the valence top at zone-boundary point k = (1, 0, 0), so the holes' masses may differ from these.", "The gap of these bands, 0.55 eV, is well under HSE06's, 2.01, so their edges may be other states than the real ones, or have other shapes."], "on_the_method": {"known_error": "We have no test on magnets or on bands as narrow as its electrons' and holes', whose masses depend strongly on the functional, and whose real carriers often hop as small polarons."}}, "run_times": {"this_property": ["r²SCAN single point with band energies, 6 runs (12 atoms, 200 k-points, spin-polarised): from 59 s (bands at 2 k-points) to 3.0 min (bands at 320 k-points) on 16 vCPUs (Intel Xeon), summing to 11 min.", "BoltzTraP2, band interpolation and Boltzmann transport (12 atoms, 18 bands, 301 irreducible k-points): 10 s on 4 vCPUs (Intel Xeon).", "Together these used 2.9 vCPU-hours."]}}